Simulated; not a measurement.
{"formula": "Ag6OsF12", "space_group": "R-3", "property": "effective masses", "method": {"name": "r²SCAN without spin–orbit coupling or phonons, as the bare bands' conductivity masses, averaged over each edge's carriers at 300 K", "program": "The DFT code and BoltzTraP2 26.3.1"}, "notes": ["A carrier's mass is the harmonic mean over directions.", "The distance to the next band is the least at one k-point, among the states within 0.1 eV of the edge.", "The moments are held in their order, which a real crystal may have lost at 300 K. Another order, even of nearly the same energy, can halve or double a heavy mass.", "Values are capped at 50 mₑ. A heavier mass is only rough, and the interpolation's noise can make it far too light.", "The remaining notes are on the crystal's structure and ground state.", "The ground state's band edges weren't searched for again with spin–orbit coupling, so its gap with that may be too wide. The ground state's two gaps alone don't show whether spin–orbit coupling has inverted the bands.", "The magnetic orders were compared without spin–orbit coupling, which is strong on Os, and can change which is lowest.", "r²SCAN can choose the wrong magnetic order, or give one to a crystal that really has none."], "caution": "Some of these results are doubtful; see the notes after them.", "values": {"electron_mass_mₑ": 38, "electron_masses_by_direction_mₑ": {"in the ab plane": "over 50", "along c": 26}, "electron_density_of_states_mass_mₑ": 13, "effective_density_of_conduction_states_at_300_K_per_cm3": 1.2e+21, "distance_to_the_next_conduction_band_of_its_spin_eV": 0.53, "hole_mass_mₑ": 27, "hole_masses_by_direction_mₑ": {"in the ab plane": 21, "along c": "over 50"}, "hole_density_of_states_mass_mₑ": 20, "effective_density_of_valence_states_at_300_K_per_cm3": 2.3e+21, "distance_to_the_next_valence_band_of_its_spin_eV": 0.0}, "structure": {"cell": {"a": 10.183, "c": 9.89}, "sites": [["Ag", "18f", 0.0307, 0.243, 0.6412], ["Os", "3a", 0, 0, 0], ["F", "18f", 0.014, 0.2274, 0.3936], ["F", "18f", 0.0572, 0.175, 0.8922]], "relaxed_in": "r²SCAN", "starting_structure": "a calculated one from the Alexandria database"}, "ground_state": {"method": "r²SCAN", "program": "dft", "energy_above_hull_meV_per_atom": 28, "magnetic_order": "antiferromagnetic"}, "notes_on_the_results": {"notes": ["Spin–orbit coupling, which is left out, takes much of r²SCAN's gap, so the real masses may be far from these, and even several times lighter.", "Electrons: 51 mₑ in the ab plane and 25.5 along c, with a harmonic mean of 38.4. Their density-of-states mass, with all bands and valleys, is 12.9 mₑ. At the edge's own wavevector, the next band of its spin lies 0.64 eV higher. Among the states within 0.1 eV of the edge, that vertical distance falls to about 0.53 eV.", "Holes: 20.7 mₑ in the ab plane and 70 along c, with a harmonic mean of 27.0. Their density-of-states mass, with all bands and valleys, is 20.1 mₑ. At the edge's own wavevector, the next band of its spin lies 0.08 eV lower. Among the states within 0.1 eV of the edge, that vertical distance falls to zero.", "The magnetic cell is twice as large as the crystal's primitive cell. That folds the bands, so the next band can be the same one, brought from another wavevector.", "The remaining notes are on the crystal's structure and ground state.", "Without a U, the gap in r²SCAN of a compound with moments on an open d shell can be several times too narrow."], "on_the_method": {"known_error": "We have no test on magnets or on bands as narrow as its electrons' and holes', whose masses depend strongly on the functional, and whose real carriers often hop as small polarons."}}, "run_times": {"this_property": ["r²SCAN single point with band energies, 7 runs (38 atoms, 162 k-points, spin-polarised): from 61 s (bands at 34 k-points) to 5.2 min (bands at 160 k-points) on 16 vCPUs (Intel Xeon), summing to 21 min.", "BoltzTraP2, band interpolation and Boltzmann transport (38 atoms, 20 bands, 138 irreducible k-points): 7 s on 4 vCPUs (AMD EPYC).", "Together these used 5.6 vCPU-hours."]}}